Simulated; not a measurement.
{"material": "amorphous Si₈₈Ge₇B₅ oxide", "family": "silicate glasses and oxynitrides", "design": {"base": "Si", "second": "B", "second_percent": 5, "third": "Ge", "third_percent": 7, "fourth": null, "fourth_percent": 0, "nitrogen": 0}, "nominal_atomic_percent": {"B": 1.68, "Ge": 2.35, "O": 66.39, "Si": 29.58}, "method": "One cell of this glass, which learned potentials quenched from the melt and DFT then relaxed. One cell's values scatter about the glass's. Springs kept the hot anions from pairing. So fast a quench leaves more disorder than a real glass has, and the composition may really crystallise or unmix. VASP then calculated the cells in r²SCAN+rVV10 at one k-point, without spin. A cell counts as relaxed if no force is over 0.15 eV/Å. A learned potential proposes how the ions follow a strain or a field, and directions in which it slides are pinned. That can leave one cell's modulus a fifth too high. The moduli are Voigt's averages, an upper bound. Neighbours are counted within 1.32 times the cation's usual distance to its three nearest anions, and their means are over the cations. The mean bond length averages each kind of bond's median. The formation energy is from the elements' crystals and molecules, whose runs had their own cutoff and k-meshes, with no correction. The electrons' responses are plain r²SCAN's. The spectrum is of independent electrons on a finer mesh, with the empty bands raised by HSE06's shift. Tauc's line is fitted where α is 30,000 to 200,000 per cm, and no gap is given where it ends well below the cells' lowest transitions. The index is at 633 nm, from ε∞ in a finite field, with that spectrum's dispersion.", "check_against_measurements": {"summary": "Against measurements on dense films and bulk glasses of oxides and oxynitrides, this method's mean error, and its root-mean-square error in a change, were: density 1% low and 5% (45 cases); Young's modulus 18% low and 21% (29 cases); index 1% high and 3% (34 cases); dielectric constant κ 3% low and 37% (76 cases); Tauc gap 13% low and 23% (31 cases, and 1 with no value). Over amorphous materials of all sorts, they were 1% high and 2% for 50 bond lengths, and 1% high and 13% for 53 coordination numbers. No formation energy or thermal conductivity was compared.", "properties": {"density": {"bar": "met", "least_change_taken_as_resolved": "12%"}, "Young's modulus": {"bar": "missed, with an error in a change of 21% (23% among films), against a bar of 11% and 64% for predicting no change", "least_change_taken_as_resolved": "26%"}, "refractive index": {"bar": "missed, with an error in a change of 4.1% among films, against a bar of 3.5% and 19% for predicting no change", "least_change_taken_as_resolved": "7%"}, "dielectric constant κ": {"bar": "missed, with an error in a change of 37% (45% among films), against a bar of 15% and 90% for predicting no change", "least_change_taken_as_resolved": "57%"}, "Tauc gap": {"bar": "missed, with an error in a change of 23%, against a bar of 9% and 39% for predicting no change", "least_change_taken_as_resolved": "26%"}, "mean bond length": {"bar": "missed, with an error in a change of 2.7% among films, against a bar of 2% and 22% for predicting no change", "least_change_taken_as_resolved": "4%"}, "mean coordination number": {"bar": "missed, with an error in a change of 13% (15% among films), against a bar of 10% and 69% for predicting no change", "least_change_taken_as_resolved": "17%"}}}, "atoms_in_the_cell": {"B": 2, "Ge": 2, "O": 67, "Si": 30}, "density_g_per_cm3": 2.412, "youngs_modulus_gpa": 65.563, "mean_coordination": 3.941, "mean_bond_length_angstrom": 1.616, "formation_energy_ev_per_atom": -2.885, "static_dielectric_constant": 4.015, "refractive_index": 1.494, "tauc_gap_ev": 6.575, "bulk_modulus_gpa": 48.612, "shear_modulus_gpa": 25.707, "electronic_dielectric_constant": 2.209, "hse06_gap_between_levels_at_gamma_ev": 6.849, "failures": [], "structure_from_the_learned_potential": {"cubic_cell_side_angstrom": 11.289, "positions_angstrom": {"B": [[3.961, 8.154, 1.724], [3.85, 8.086, 5.311]], "Ge": [[8.384, 3.419, 2.243], [9.887, 4.882, 4.364]], "O": [[5.144, 8.082, 4.881], [4.634, 4.31, 2.431], [0.397, 0.579, 6.722], [3.788, 2.037, 1.09], [3.951, 6.909, 2.321], [5.397, 2.594, 10.486], [1.967, 2.604, 7.289], [1.072, 3.497, 9.502], [8.492, 4.642, 1.027], [9.973, 2.406, 8.864], [0.576, 0.804, 9.406], [7.088, 8.789, 3.322], [3.507, 7.159, 6.269], [0.76, 9.792, 3.084], [2.224, 10.68, 8.131], [10.928, 8.624, 0.923], [6.843, 2.626, 2.246], [3.083, 9.297, 10.09], [10.692, 6.344, 3.847], [10.812, 2.286, 0.001], [0.953, 7.012, 5.961], [1.614, 7.364, 3.353], [10.743, 7.766, 9.616], [1.387, 2.226, 4.856], [8.555, 0.799, 0.114], [7.056, 0.249, 9.361], [3.898, 6.781, 10.034], [6.951, 0.044, 2.828], [8.4, 7.206, 0.026], [10.718, 3.001, 6.45], [7.695, 7.244, 5.293], [10.99, 3.705, 3.627], [8.657, 5.042, 9.784], [3.547, 0.612, 10.243], [5.821, 0.374, 0.37], [8.246, 3.659, 7.505], [9.485, 2.067, 2.185], [4.772, 1.831, 3.434], [7.689, 6.211, 7.671], [1.683, 4.992, 4.542], [6.187, 4.417, 8.832], [2.001, 7.672, 8.36], [4.793, 10.569, 8.431], [4.789, 8.379, 0.669], [3.138, 9.145, 2.159], [6.318, 7.72, 9.951], [8.388, 4.301, 3.751], [6.606, 11.189, 6.756], [10.884, 11.272, 1.208], [10.869, 9.921, 8.192], [9.669, 7.83, 7.083], [9.345, 9.869, 2.67], [7.49, 9.706, 0.035], [8.323, 10.63, 4.916], [5.463, 1.9, 8.004], [5.658, 5.92, 0.61], [9.53, 5.427, 5.987], [6.257, 6.274, 3.262], [1.573, 7.333, 11.002], [7.031, 1.664, 4.81], [2.929, 9.004, 4.791], [10.603, 6.007, 0.203], [8.826, 1.248, 6.719], [2.039, 5.226, 7.598], [3.687, 3.712, 8.885], [8.527, 8.905, 9.132], [2.358, 3.169, 2.779]], "Si": [[5.975, 0.351, 8.157], [4.625, 1.367, 11.202], [8.655, 6.712, 6.475], [7.717, 8.383, 10.427], [0.016, 2.28, 9.765], [1.292, 3.536, 3.916], [9.926, 1.24, 0.866], [9.426, 2.588, 7.371], [2.188, 3.801, 8.343], [9.021, 5.696, 11.225], [11.255, 7.457, 11.125], [5.186, 7.159, 10.943], [7.936, 10.154, 3.408], [7.706, 4.824, 8.487], [2.096, 8.896, 3.38], [6.53, 7.569, 4.219], [2.13, 6.745, 7.047], [0.671, 11.102, 8.124], [6.377, 1.502, 3.328], [7.235, 11.266, 10.956], [0.915, 6.436, 4.438], [10.815, 9.85, 1.993], [5.19, 3.163, 9.001], [9.976, 8.609, 8.472], [3.399, 10.627, 9.24], [2.622, 7.769, 9.849], [7.713, 0.556, 5.791], [0.789, 2.086, 6.323], [5.147, 5.805, 2.166], [3.914, 2.854, 2.465]]}}, "structure_relaxed_by_dft": {"cubic_cell_side_angstrom": 11.274, "positions_angstrom": {"B": [[3.962, 8.139, 1.716], [3.857, 8.069, 5.297]], "Ge": [[8.373, 3.397, 2.262], [9.867, 4.879, 4.373]], "O": [[5.151, 8.054, 4.867], [4.633, 4.296, 2.438], [0.381, 0.584, 6.718], [3.775, 2.032, 1.088], [3.958, 6.895, 2.319], [5.394, 2.596, 10.48], [1.941, 2.609, 7.275], [1.069, 3.512, 9.499], [8.484, 4.627, 1.05], [9.966, 2.415, 8.846], [0.579, 0.821, 9.405], [7.094, 8.764, 3.308], [3.501, 7.142, 6.253], [0.761, 9.788, 3.076], [2.224, 10.681, 8.117], [10.922, 8.611, 0.917], [6.828, 2.61, 2.239], [3.078, 9.291, 10.081], [10.656, 6.352, 3.839], [10.781, 2.306, 0.012], [0.94, 7.02, 5.953], [1.609, 7.359, 3.346], [10.734, 7.734, 9.603], [1.364, 2.224, 4.831], [8.54, 0.804, 0.118], [7.056, 0.238, 9.351], [3.899, 6.771, 9.994], [6.929, 0.03, 2.822], [8.389, 7.191, 0.045], [10.69, 3.013, 6.423], [7.699, 7.228, 5.283], [10.959, 3.715, 3.586], [8.647, 5.029, 9.786], [3.54, 0.625, 10.219], [5.807, 0.368, 0.37], [8.226, 3.664, 7.499], [9.469, 2.034, 2.21], [4.755, 1.817, 3.431], [7.695, 6.223, 7.68], [1.647, 4.987, 4.546], [6.174, 4.427, 8.832], [1.994, 7.677, 8.344], [4.792, 10.551, 8.423], [4.787, 8.356, 0.653], [3.137, 9.13, 2.148], [6.321, 7.704, 9.93], [8.366, 4.276, 3.776], [6.606, 11.161, 6.745], [10.882, 11.258, 1.181], [10.863, 9.918, 8.215], [9.663, 7.848, 7.073], [9.338, 9.866, 2.647], [7.478, 9.69, 0.054], [8.325, 10.611, 4.9], [5.475, 1.898, 8.001], [5.648, 5.896, 0.596], [9.537, 5.43, 6.002], [6.269, 6.254, 3.244], [1.584, 7.318, 10.988], [7.027, 1.655, 4.8], [2.938, 8.994, 4.781], [10.598, 5.987, 0.214], [8.815, 1.248, 6.712], [2.022, 5.228, 7.589], [3.68, 3.696, 8.862], [8.53, 8.9, 9.143], [2.35, 3.18, 2.768]], "Si": [[5.977, 0.344, 8.145], [4.617, 1.368, 11.189], [8.656, 6.718, 6.476], [7.711, 8.369, 10.429], [0.012, 2.296, 9.764], [1.272, 3.537, 3.893], [9.913, 1.239, 0.87], [9.406, 2.596, 7.358], [2.179, 3.804, 8.33], [9.013, 5.679, 11.23], [11.25, 7.436, 11.115], [5.183, 7.135, 10.911], [7.931, 10.135, 3.392], [7.694, 4.83, 8.487], [2.097, 8.894, 3.376], [6.536, 7.547, 4.205], [2.122, 6.745, 7.034], [0.67, 11.102, 8.122], [6.358, 1.487, 3.324], [7.226, 11.249, 10.948], [0.895, 6.441, 4.431], [10.81, 9.843, 1.977], [5.188, 3.164, 8.993], [9.972, 8.602, 8.473], [3.396, 10.618, 9.228], [2.622, 7.762, 9.83], [7.711, 0.547, 5.78], [0.771, 2.087, 6.302], [5.15, 5.785, 2.158], [3.903, 2.846, 2.463]]}}, "run_times": ["melt and quench on the learned potential PET-MAD-S 1.6 (with VASP's single points, to correct its pressure), 6 runs (99 to 101 atoms): 3,677 to 11,070 s each on 4 vCPUs (AMD EPYC, Intel Xeon).", "r²SCAN+rVV10 relaxation in VASP, 6 runs (99 to 101 atoms): 489 to 1,337 s each on 16 vCPUs (AMD EPYC, Intel Xeon).", "r²SCAN response to a field in VASP, 4 runs (101 atoms): 788 to 1,853 s each on 16 vCPUs (AMD EPYC, Intel Xeon).", "r²SCAN response to a field in VASP (again, by damped steps, as the Born charges had missed their sum rule), 2 runs (101 atoms): 1,474 to 2,873 s each on 16 vCPUs (AMD EPYC, Intel Xeon).", "r²SCAN+rVV10 force constants in VASP, 4 runs (101 atoms): 896 to 1,240 s each on 16 vCPUs (AMD EPYC, Intel Xeon).", "r²SCAN+rVV10 elastic constants in VASP, 6 runs (99 to 101 atoms): 1,725 to 2,949 s each on 16 vCPUs (AMD EPYC, Intel Xeon).", "HSE06 levels in VASP, 4 runs (101 atoms): 123 to 200 s each on 16 vCPUs (AMD EPYC).", "r²SCAN optical spectrum in VASP, 4 runs (101 atoms): 361 to 1,042 s each on 16 vCPUs (AMD EPYC, Intel Xeon)."]}